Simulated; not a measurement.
{"what": "The passage of one Mn atom through monolayer 1H-WSe₂ with two Se vacancies, one in each face and as close as they can be.", "series": ["Metals through monolayer 1H-WSe₂ with two Se vacancies, one in each face and as close as they can be (the metal changes)", "Mn through openings in monolayer 1H-WSe₂ (the opening changes)", "Mn through sheets with two chalcogen vacancies, one in each face and as close as they can be (the sheet changes)"], "method": "Plane-wave PAW DFT in our DFT code, with a smooth cutoff about 480 eV, Gaussian smearing of 0.01 eV, a dipole correction and a search for lower electronic states at each minimum and top. Structures, and every value that names no other method, are from r²SCAN+rVV10 on Γ alone, at its own lattice constant. The values of HSE06+rVV10, rev-vdW-DF2, RPBE are single points at those structures, and not their own minima or saddles. HSE06's rVV10 has our DFT code's own fitted damping. RPBE has no dispersion. Each value under energies includes the change that r²SCAN+rVV10 gave on a Γ-centred 3×3 k-mesh. The periodic cell is neutral, with one guest, and the sheet free-standing, with no substrate, metal film or field. Energies are static, with no zero-point or thermal terms, and with collinear spin and no spin–orbit coupling.", "search": "The learned potential PET-MAD-S 1.6 proposed the structures: it dropped the atom on up to ten spots of each face (or of one, where they're alike) and put it at 16 random places in the sheet, all within 2.5 Å of the defect's middle, and relaxed 14 ways through, of which 3 had their minima relaxed in DFT. The minima and tops given here were then relaxed in r²SCAN+rVV10, with every atom free and the cell fixed, the tops by a climbing elastic band. The atom was also dropped into the widest channel, and straight over the potential's best landing, in r²SCAN+rVV10 itself. The path is the lowest over all those hops, which may be joined through copies by symmetry. Hops that looked far lower than the highest weren't climbed. No path was tried on which the atom stays behind in place of one of the sheet's, so a lower route may exist.", "lab_check": "The barriers are unchecked, as we found no measured one for a metal's passage through a known opening. Against related measurements, mostly on supported sheets or bulk crystals, r²SCAN+rVV10 missed two of our marks. Taking a top under the free atom's energy plus 0.3 eV as passable, it gave 4 of 5 reported outcomes (3 of them inferred with DFT's help), but not the only one that was blocked, Au at bilayer silica. For K on graphene it gave a binding 46% (0.46 eV) stronger, and a height just over 7% lower, than those on graphite, against marks of 25% and 7%. It met our marks on 6 bond lengths in graphene's holes (1.2% off on average; 4 are EXAFS fits of N-doped carbon powders) and on adatoms' sites and magnetism (5 of 6 right, but not Co's site).", "known_errors": "The search can miss a lower path or minimum. A second one, with other random starts and twice the effort, moved 5 of 58 random cases' barriers by over 0.1 eV: one down by 0.4 eV (53%), and four up by 8 to 14%. Another learned potential led DFT to a barrier over 0.1 eV lower in 2 of 27 (by 4 to 5%), and to such a deeper minimum in 1 of 28 (by 7% of its binding). Cells about twice as large moved 10 barriers by 0.05 eV on average (1.5% of their mean, but 45% of the smallest), and their binding energies by up to 7%, though the cases that depend most on the k-mesh weren't among them. In 4 cases VASP, on the same structures, differed by up to 0.02 eV in the barrier (at most 8%) and up to 0.13 eV in the binding energy (29% of that one).", "definitions": "A minimum counts if the guest has pulled none of the sheet's atoms from its place and lies within 3.3 Å of the defect's axis, or else only where no other was found. A landing is the lowest such one that an atom dropped from that side relaxed into, which can lie within the sheet, or at which the proposed paths stopped at over 2.2 Å from the middle on that side, if the way from there has the same top. A barrier is the path's top over that landing, so it leaves out the energy to get away again afterwards. The binding energy is the free atom's and the empty sheet's, less that of the deepest minimum that counts, which needn't lie on the path. A height is over the sheet's middle plane, as that lies about the atom. The solid metal is Mn started in its antiferromagnetic γ form, which in r²SCAN+rVV10 slides to bcc.", "empty_sheet": {"cell": "W27Se52", "unstrained_lattice_constant_A": 3.299, "faces_are_alike": true, "widest_straight_channel_radius_to_the_nuclei_A": 1.79, "cell_moment_muB": {"r²SCAN+rVV10": 0.0, "HSE06+rVV10": 0.0, "rev-vdW-DF2": 0.0, "RPBE": 0.0}, "highest_filled_and_lowest_empty_level_from_the_upper_vacuum_eV": {"r²SCAN+rVV10": [-5.39, -4.09], "HSE06+rVV10": [-5.62, -3.93]}, "about": "This is the lowest form that was found from starts near the plain cut. One whose atoms have hopped to other sites could be lower.", "largest_move_as_the_opening_relaxed_A": 0.29}, "free_atom_moment_muB": {"r²SCAN+rVV10": 5.0, "HSE06+rVV10": 5.0, "rev-vdW-DF2": 5.0, "RPBE": 5.0}, "outcome": "In r²SCAN+rVV10 the cell's moment is 3 μB at the upper landing and 1 at the top, so the barrier assumes that the spin changes freely on the way.", "energies": {"barrier_from_above_eV": {"r²SCAN+rVV10": 2.77, "HSE06+rVV10": 3.34, "rev-vdW-DF2": 2.09, "RPBE": 2.48}, "binding_energy_eV": {"r²SCAN+rVV10": 2.77, "HSE06+rVV10": 2.43, "rev-vdW-DF2": 2.8, "RPBE": 2.22}, "top_over_the_free_atom_eV": {"r²SCAN+rVV10": -0.01, "HSE06+rVV10": 0.91, "rev-vdW-DF2": -0.71, "RPBE": 0.26}, "deepest_minimum_over_the_solid_metal_eV": {"r²SCAN+rVV10": 0.68}, "top_over_the_solid_metal_eV": {"r²SCAN+rVV10": 3.45}, "deepest_minimum_over_an_adatom_on_the_perfect_sheet_eV": {"r²SCAN+rVV10": -2.26, "HSE06+rVV10": -2.16, "rev-vdW-DF2": -2.44, "RPBE": -2.31}, "top_over_an_adatom_on_the_perfect_sheet_eV": {"r²SCAN+rVV10": 0.5, "HSE06+rVV10": 1.18, "rev-vdW-DF2": -0.35, "RPBE": 0.17}}, "agreement": {"barrier_from_above": "The 4 functionals span 1.25 eV (45% of r²SCAN+rVV10's value), and agree on the sign.", "binding_energy": "The 4 functionals span 0.58 eV (21% of r²SCAN+rVV10's value), and agree on the sign.", "top_over_the_free_atom": "The 4 functionals span 1.62 eV, and differ in sign."}, "rates": {"about": "log₁₀ of the passages a second of an atom at the upper landing, by Arrhenius's law with an assumed, and not calculated, attempt frequency of 10¹³ per second. It leaves out getting away on the far side, and the atom's leaving by easier ways.", "at_100_C": {"r²SCAN+rVV10": -24.4, "HSE06+rVV10": -32.1, "rev-vdW-DF2": -15.2, "RPBE": -20.5, "spread_in_decades": 16.9}, "at_400_C": {"r²SCAN+rVV10": -7.7, "HSE06+rVV10": -12.0, "rev-vdW-DF2": -2.6, "RPBE": -5.6, "spread_in_decades": 9.4}}, "landing_from_above": {"height_A": 1.95, "nearest_neighbours_A": {"W": [2.59, 2.59, 2.59]}, "guest_hirshfeld_moment_muB": 3.8, "guest_bader_charge_e": 0.56, "largest_move_of_a_sheet_atom_A": 0.09, "cell_moment_muB": {"r²SCAN+rVV10": 3.0, "HSE06+rVV10": 3.0, "rev-vdW-DF2": 3.0, "RPBE": 3.0}, "highest_filled_and_lowest_empty_level_from_the_upper_vacuum_eV": {"r²SCAN+rVV10": [-4.92, -3.8], "HSE06+rVV10": [-5.15, -3.63]}}, "top_of_the_path": {"height_A": 0.0, "nearest_neighbours_A": {"W": [2.15, 2.15, 2.66, 2.79]}, "guest_hirshfeld_moment_muB": 2.21, "guest_bader_charge_e": 0.05, "sheet_bonds_opened": ["W–W from 2.80 to 4.27 Å"], "largest_move_of_a_sheet_atom_A": 0.73, "cell_moment_muB": {"r²SCAN+rVV10": 1.0, "HSE06+rVV10": 1.0, "rev-vdW-DF2": 1.0, "RPBE": 1.0}, "highest_filled_and_lowest_empty_level_from_the_upper_vacuum_eV": {"r²SCAN+rVV10": [-4.8, -4.52], "HSE06+rVV10": [-5.22, -4.38]}, "energy_of_bending_the_sheet_alone_eV": 3.56}, "path": {"about": "From above to below, in r²SCAN+rVV10, without the finer mesh. Energies count from the landing from above, and the images' include the smearing's entropy.", "steps": [{"minimum_eV": 0.0, "height_A": 1.95, "nearest_neighbours_A": {"W": [2.59, 2.59, 2.59]}}, {"hop": "climbed", "top_eV": 2.76, "images_height_A": [1.95, 1.75, 1.28, 0.68, 0.0, -0.68, -1.28, -1.75, -1.95], "images_eV": [0.0, 0.44, 1.67, 2.3, 2.76, 2.3, 1.67, 0.44, 0.0], "images_cell_moment_muB": [3.0, 3.0, 1.0, 1.0, 1.0, 1.0, 1.0, 3.0, 3.0]}, {"minimum_eV": 0.0, "height_A": -1.95, "nearest_neighbours_A": {"W": [2.59, 2.59, 2.59]}}], "crosses_this_far_from_the_axis_A": 1.1, "higher_paths_tops_eV": [3.16, 3.21]}, "structures": {"about": "Cartesian positions in Å, from r²SCAN+rVV10, of the guest and of 24 of the sheet's atoms about its way.", "cell": [[14.846, 8.572, 0.0], [-14.846, 8.572, 0.0], [0.0, 0.0, 17.0]], "empty": ["W 3.25 -1.87 0.00", "W 1.40 0.81 0.00", "Se 3.16 0.02 1.65", "Se 3.16 0.02 -1.65", "W 4.89 0.95 0.00", "W -1.40 0.81 0.00", "W -3.27 3.76 0.00", "Se -1.59 2.73 1.65", "Se -1.59 2.73 -1.65", "W 0.00 3.75 0.00", "Se 1.59 2.73 1.65", "Se 1.59 2.73 -1.65", "Se 0.00 5.68 1.66", "Se 0.00 5.68 -1.66", "W 3.27 3.76 0.00", "W -3.25 -1.87 0.00", "Se -1.56 -2.74 1.65", "Se -1.56 -2.74 -1.65", "W 0.00 -1.62 0.00", "Se 1.56 -2.74 1.65", "Se 1.56 -2.74 -1.65", "W -4.89 0.95 0.00", "Se -3.16 0.02 1.65", "Se -3.16 0.02 -1.65"], "landing_from_above": ["Mn 0.00 0.00 1.95", "W 3.26 -1.88 0.00", "W 1.48 0.85 0.00", "Se 3.19 0.01 1.67", "Se 3.20 0.00 -1.67", "W 4.90 0.95 0.00", "W -1.48 0.85 0.00", "W -3.27 3.77 0.00", "Se -1.60 2.76 1.67", "Se -1.60 2.77 -1.67", "W 0.00 3.77 0.00", "Se 1.60 2.76 1.67", "Se 1.60 2.77 -1.67", "Se 0.00 5.69 1.66", "Se 0.00 5.69 -1.66", "W 3.27 3.77 0.00", "W -3.26 -1.88 0.00", "Se -1.59 -2.77 1.67", "Se -1.60 -2.77 -1.67", "W 0.00 -1.71 0.00", "Se 1.59 -2.77 1.67", "Se 1.60 -2.77 -1.67", "W -4.90 0.95 0.00", "Se -3.19 0.01 1.67", "Se -3.20 0.00 -1.67"], "top_of_the_path": ["Mn 0.00 1.05 0.00", "W 3.37 -1.85 0.00", "W 2.13 0.81 0.00", "Se 3.51 -0.07 1.81", "Se 3.51 -0.07 -1.81", "W 5.05 0.92 0.00", "W -2.13 0.81 0.00", "W -3.31 3.77 0.00", "Se -1.65 2.72 1.65", "Se -1.65 2.72 -1.64", "W 0.00 3.84 0.00", "Se 1.65 2.72 1.65", "Se 1.65 2.72 -1.65", "Se 0.00 5.70 1.70", "Se 0.00 5.70 -1.70", "W 3.31 3.77 0.00", "W -3.37 -1.85 0.00", "Se -1.60 -2.67 1.63", "Se -1.60 -2.67 -1.63", "W 0.00 -1.60 0.00", "Se 1.60 -2.67 1.63", "Se 1.60 -2.67 -1.63", "W -5.06 0.92 0.00", "Se -3.51 -0.07 1.81", "Se -3.51 -0.07 -1.81"]}, "run_times": ["relaxation with r²SCAN+rVV10 in our DFT code (3 atoms): 8 s on 8 vCPUs (AMD EPYC).", "starting structures, relaxed by the learned potential PET-MAD-S 1.6 (79 atoms): 44 s on 4 vCPUs (AMD EPYC).", "r²SCAN+rVV10 relaxations in our DFT code, with searches for lower electronic states, 22 runs (79 to 80 atoms): 139 to 1,203 s each on 16 vCPUs (AMD EPYC, Intel Xeon).", "a search for resting places and paths, by the learned potential PET-MAD-S 1.6 (80 atoms): 1,409 s on 8 vCPUs (AMD EPYC).", "r²SCAN+rVV10 climbing elastic band in our DFT code, with a search for lower electronic states at its top, 4 runs (80 atoms): 2,150 to 5,114 s each on 16 vCPUs (AMD EPYC, Intel Xeon).", "single points in our DFT code, with searches for lower electronic states, by r²SCAN+rVV10, rev-vdW-DF2, RPBE, 4 runs (1 to 80 atoms): 38 to 1,139 s each on 16 vCPUs (AMD EPYC).", "HSE06+rVV10 single point in our DFT code, started from r²SCAN+rVV10's, with searches for lower electronic states, 4 runs (1 to 80 atoms): 14 to 61 s each on one H200.", "single points in our DFT code, with searches for lower electronic states, by r²SCAN+rVV10 (79 atoms): 376 s on 16 vCPUs (AMD EPYC).", "r²SCAN+rVV10 relaxation of the solid metal in our DFT code (2 atoms): 13 s on 8 vCPUs (AMD EPYC)."]}